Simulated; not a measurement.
{"series": "Guests making the same hops into vacancies of amorphous Ni₅₀Ta₅₀, in which only the guest changes", "guest": "Cu", "host": "amorphous Ni₅₀Ta₅₀", "what": "One Cu atom on a site of Ni or Ta, hopping into a vacancy of that site's element beside it. A real glass needn't diffuse by vacancies, which can close up, above all when it's warm.", "method": "Plane-wave PAW DFT in our DFT code, in neutral cells at the host's own lattice, with a Gaussian smearing of 0.1 eV and no vibrational terms. r²SCAN relaxed the atoms to about 0.025 eV/Å, and ran climbing-image elastic bands to 0.06, at the one k-point (¼, ¼, ¼) and without the program's default test that a top has only one unstable direction. Its energies are single points with a search for lower electronic states, on a shifted 2×2×2 mesh, with a smooth cutoff centred on 510 eV, and are extrapolated to no smearing. PBEsol and RPBE have the same structures, scaled to the host's volume in that functional, with no relaxation or search of their own, so a very low barrier can come out negative. They start from r²SCAN's state, or for a foreign guest from V to Ni afresh, with a moment on it.", "search": "The learned potential PET-MAD-S 1.6 tried 96 random vacancies, each with up to three of its nearest like atoms. 76 stayed open at both ends of a hop with a barrier, and each took its easiest such hop. r²SCAN ran 12 of them for the host's own atom, and these are among those that it confirmed. So they aren't a fair sample of all its sites, and probably favour that atom over a guest. A guest starts from that atom's band. The potential also relaxed three bowed paths for it, and r²SCAN ran the lowest that went another way, if that was about as low. Other neighbours' hops, and the vacancy's way back round the guest, weren't tried.", "definitions": "The substitution energy is that of exchanging a host atom for the guest, with both elements as reservoirs. It and the binding count from any lower state to which the host relaxed once its atom was put back (host_settled_by_eV). A vacancy's formation energy is against its own element too. The binding is positive where the guest makes the vacancy cheaper to form. The barrier is the path's top over its start. The activation over the host's own atom is the guest's barrier, less that atom's on the same hop and less the binding. An element's reference is its crystal, relaxed in each functional: face-centred cubic Cu; face-centred cubic Ni (μB an atom: 0.7 in r²SCAN, 0.6 in PBEsol, 0.7 in RPBE); body-centred cubic Ta. A rate is (kT/h) exp(−barrier/kT), with that prefactor assumed, for a guest that is already at the start. It ignores the hop back, and so is no rate of diffusion. Neighbours lie within 0.45 Å of the sum of the two covalent radii. Charges and volumes are Bader's, and are null where the program warned of unstable basins at or beside the guest, and for Be, whose charges proved erratic. Moments are Hirshfeld's, and in a host that is otherwise no magnet a small one on the cell alone may be an artefact. atoms_near lists those within 3.6 Å of the guest, by their x, y and z from it in Å. band is at the one k-point, and gives each image's distance of the guest from its start in Å, and its energy in eV. Of the other bands, an unfinished one was usually stopped as too high, so its top is no saddle, and one to no well ends under 0.05 eV below its top. band's_warnings are the program's own codes. estimated_change_at_a_relaxed_volume_eV comes from the pressures and the bulk modulus, and isn't included in any value.", "lab_check": "This missed its check. In 14 cases in glasses of metals alone, changes between guests in the main method's mean activation over the host's own atom were set against those in measured activation energies of diffusion (Hahn et al., 1987; Dörner and Mehrer, 1991; Sharma et al., 1994; Faupel et al., 2003). They were off by a mean of 0.28 eV, or 99% of their measured size, and 3 of the 6 over 0.3 eV had the right sign. No barrier, binding, substitution energy or vacancy's energy was checked by itself.", "known_errors": "Sites differ, and one guest's barriers in one host scatter by a median 60% of their mean. A missed path leaves a barrier too high. Twice as many bowed paths from another seed moved 48 barriers by a mean of 0.000 eV (0.0% of their mean size). Going from the one k-point to the mesh moved 1309 barriers of voids and vacancies by a mean of 0.05 eV (5% of their mean size), and a 3×3×3 mesh then moved 16 voids' barriers by a mean of 0.02 eV (1% of their mean size). VASP's r²SCAN, on the same structures, differed from 23 barriers by a mean of 0.005 eV (0.5% of their mean size). The test of a top's order left 13 voids' barriers unchanged, 12 of them in metallic glasses. Three more, in trial cells of nitrides, gave no comparison, as the repeat found a lower start. No larger cell was tried.", "the_host": {"cells": "3 periodic cells with no surface, chosen from four or five for a low energy and no strong Bragg peak, though so small a cell can be partly ordered or demixed. Learned potentials quenched them from the melt (NEP89, under 1 GPa, at about 2 and 8 K/ps). The learned PET-MAD-S 1.6 annealed each briefly and kept whichever of 450 or more local disturbances, swaps of unlike atoms among them, lowered it, and r²SCAN relaxed it to about zero stress. Such a glass can still settle further, and a deposited film can be more porous, less pure or crystalline.", "atoms_in_a_cell": {"Ni": 50, "Ta": 50}, "in_r²SCAN_without_spin": {"density_g_cm3": 13.91, "one_cell's_rough_bulk_modulus_GPa": 230, "states_at_the_Fermi_level_per_eV_and_atom": 0.83, "mean_Bader_charges_e": {"Ni": -0.81, "Ta": 0.81}}}, "over_the_hops": {"on_Ni_sites": {"substitution_energy_eV": {"count": 2, "mean": {"r²SCAN": 0.6, "PBEsol": 0.64, "RPBE": 0.63}, "r²SCAN's_range": [0.51, 0.69], "r²SCAN's_standard_error": 0.09, "methods'_agreement_beyond_0.05_eV": {"on_each_member's_sign": {"agree": 2, "disagree": 0}, "on_each_pair's_order": {"agree": 1, "disagree": 0}}}, "binding_to_the_vacancy_eV": {"count": 2, "mean": {"r²SCAN": -0.09, "PBEsol": -0.07, "RPBE": -0.08}, "r²SCAN's_range": [-0.12, -0.06], "r²SCAN's_standard_error": 0.03, "methods'_agreement_beyond_0.05_eV": {"on_each_member's_sign": {"agree": 1, "disagree": 0, "too_close_to_tell": 1}, "on_each_pair's_order": {"agree": 0, "disagree": 0, "too_close_to_tell": 1}}}, "barrier_eV": {"count": 2, "mean": {"PBEsol": 1.46, "RPBE": 1.29}, "r²SCAN's_range": [0.68], "r²SCAN's_standard_error": 0.8, "methods'_agreement_beyond_0.05_eV": {"on_each_member's_sign": {"agree": 2, "disagree": 0}, "on_each_pair's_order": {"agree": 1, "disagree": 0}}}, "activation_over_the_host's_own_atom_eV": {"count": 2, "mean": {"PBEsol": 0.03, "RPBE": 0.01}, "r²SCAN's_range": [-0.13], "r²SCAN's_standard_error": 0.17, "methods'_agreement_beyond_0.05_eV": {"on_each_member's_sign": {"agree": 2, "disagree": 0}, "on_each_pair's_order": {"agree": 1, "disagree": 0}}}}, "on_Ta_sites": {"substitution_energy_eV": {"count": 2, "mean": {"r²SCAN": 0.15, "PBEsol": 0.12, "RPBE": 0.14}, "r²SCAN's_range": [0.07, 0.22], "r²SCAN's_standard_error": 0.07, "methods'_agreement_beyond_0.05_eV": {"on_each_member's_sign": {"agree": 2, "disagree": 0}, "on_each_pair's_order": {"agree": 1, "disagree": 0}}}, "binding_to_the_vacancy_eV": {"count": 2, "mean": {"r²SCAN": -0.35, "PBEsol": -0.35, "RPBE": -0.25}, "r²SCAN's_range": [-0.38, -0.33], "r²SCAN's_standard_error": 0.03, "methods'_agreement_beyond_0.05_eV": {"on_each_member's_sign": {"agree": 2, "disagree": 0}, "on_each_pair's_order": {"agree": 1, "disagree": 0}}}, "barrier_eV": {"count": 2, "mean": {"r²SCAN": 0.37, "PBEsol": 0.34, "RPBE": 0.32}, "r²SCAN's_range": [0.32, 0.42], "r²SCAN's_standard_error": 0.05, "methods'_agreement_beyond_0.05_eV": {"on_each_member's_sign": {"agree": 2, "disagree": 0}, "on_each_pair's_order": {"agree": 1, "disagree": 0}}}, "activation_over_the_host's_own_atom_eV": {"count": 2, "mean": {"r²SCAN": 0.53, "PBEsol": 0.55, "RPBE": 0.35}, "r²SCAN's_range": [0.4, 0.65], "r²SCAN's_standard_error": 0.13, "methods'_agreement_beyond_0.05_eV": {"on_each_member's_sign": {"agree": 2, "disagree": 0}, "on_each_pair's_order": {"agree": 1, "disagree": 0}}}}}, "hops": [{"hop": 1, "cell": 1, "between_sites_of": "Ni", "barrier_eV": {"r²SCAN": 0.68, "PBEsol": 0.63, "RPBE": 0.59}, "end_over_start_eV": {"r²SCAN": 0.33, "PBEsol": 0.31, "RPBE": 0.29}, "substitution_energy_eV": {"r²SCAN": 0.69, "PBEsol": 0.72, "RPBE": 0.72}, "binding_to_the_vacancy_eV": {"r²SCAN": -0.12, "PBEsol": -0.1, "RPBE": -0.1}, "activation_over_the_host's_own_atom_eV": {"r²SCAN": -0.13, "PBEsol": -0.13, "RPBE": -0.14}, "barrier_of_the_host's_own_atom_eV": {"r²SCAN": 0.93, "PBEsol": 0.86, "RPBE": 0.83}, "vacancy's_formation_energy_with_no_guest_eV": {"r²SCAN": 1.58, "PBEsol": 1.68, "RPBE": 1.55}, "log10_of_the_hop's_rate_per_s": {"100 °C": {"r²SCAN": 3.7, "PBEsol": 4.4, "RPBE": 4.9, "spread": 1.2}, "400 °C": {"r²SCAN": 8.1, "PBEsol": 8.4, "RPBE": 8.7, "spread": 0.6}}, "in_r²SCAN": {"with_no_vacancy": {"distance_from_the_site_Å": 0.0, "neighbours": {"Ni": {"count": 2, "shortest_Å": 2.35, "mean_Å": 2.41}, "Ta": {"count": 8, "shortest_Å": 2.58, "mean_Å": 2.72}}, "charge_e": -0.79, "volume_Å³": 13.6, "moment_μB": 0.0}, "at_the_start": {"neighbours": {"Ni": {"count": 1, "shortest_Å": 2.5, "mean_Å": 2.5}, "Ta": {"count": 8, "shortest_Å": 2.52, "mean_Å": 2.72}}, "charge_e": -0.93, "volume_Å³": 15.6, "moment_μB": 0.0, "atoms_near": "Ni -0.48 1.33 2.06; Ta -0.05 0.71 -2.42; Ta -0.07 -2.49 0.49; Ta -2.23 -0.43 1.28; Ta 2.43 0.71 -0.96; Ta 1.87 0.11 1.96; Ta 0.93 2.59 0.13; Ta -2.03 1.91 -0.21; Ta 1.40 -1.86 -2.07; Ni 3.02 -1.66 0.18; Ta -0.23 -1.45 3.27"}, "at_the_top": {"neighbours": {"Ta": {"count": 10, "shortest_Å": 2.44, "mean_Å": 2.94}}, "charge_e": -0.76, "volume_Å³": 16.0, "moment_μB": 0.0, "atoms_near": "Ta 0.63 1.32 -1.95; Ta 0.58 -2.03 1.35; Ta -1.59 0.03 2.03; Ta -1.39 2.37 0.42; Ta 2.01 -1.34 -1.48; Ta -2.69 0.04 -1.50; Ta 2.91 1.12 -0.28; Ta -2.11 -2.34 -0.03; Ni 0.41 -3.07 -0.93; Ni 0.10 1.82 2.76; Ta -0.99 -1.91 -2.70; Ta 1.50 3.01 0.81; Ta 2.38 0.54 2.62"}, "moving_most_across_the_top": "the guest", "at_the_end": {"neighbours": {"Ni": {"count": 1, "shortest_Å": 2.63, "mean_Å": 2.63}, "Ta": {"count": 8, "shortest_Å": 2.48, "mean_Å": 2.72}}, "charge_e": -0.92, "volume_Å³": 15.6, "moment_μB": 0.0}, "jump_Å": 1.95, "neighbours_left_behind": 4, "other_atoms_that_moved_over_1_Å": [], "band": [[0.0, 0.0], [0.2, 0.1], [0.6, 0.5], [1.1, 0.72], [1.5, 0.58], [1.8, 0.43], [1.9, 0.38]], "moved_with_spin": false, "rise_in_the_cell's_pressure_from_start_to_top_GPa": -0.03, "estimated_change_at_a_relaxed_volume_eV": {"barrier": 0.0}}}, {"hop": 2, "cell": 1, "between_sites_of": "Ni", "barrier_eV": {"PBEsol": 2.29, "RPBE": 1.98}, "end_over_start_eV": {"r²SCAN": 1.5, "PBEsol": 1.62, "RPBE": 1.39}, "substitution_energy_eV": {"r²SCAN": 0.51, "PBEsol": 0.56, "RPBE": 0.55}, "binding_to_the_vacancy_eV": {"r²SCAN": -0.06, "PBEsol": -0.04, "RPBE": -0.05}, "activation_over_the_host's_own_atom_eV": {"r²SCAN": 0.2, "PBEsol": 0.19, "RPBE": 0.16}, "barrier_of_the_host's_own_atom_eV": {"r²SCAN": 2.12, "PBEsol": 2.13, "RPBE": 1.87}, "vacancy's_formation_energy_with_no_guest_eV": {"r²SCAN": 0.81, "PBEsol": 0.81, "RPBE": 0.8}, "log10_of_the_hop's_rate_per_s": {"100 °C": {"r²SCAN": -17.8, "PBEsol": -18.0, "RPBE": -13.9, "spread": 4.1}, "400 °C": {"r²SCAN": -3.8, "PBEsol": -4.0, "RPBE": -1.7, "spread": 2.3}}, "in_r²SCAN": {"with_no_vacancy": {"distance_from_the_site_Å": 0.1, "neighbours": {"Ni": {"count": 6, "shortest_Å": 2.39, "mean_Å": 2.5}, "Ta": {"count": 6, "shortest_Å": 2.59, "mean_Å": 2.81}}, "charge_e": -0.44, "volume_Å³": 12.3, "moment_μB": 0.0}, "at_the_start": {"neighbours": {"Ni": {"count": 5, "shortest_Å": 2.39, "mean_Å": 2.48}, "Ta": {"count": 7, "shortest_Å": 2.54, "mean_Å": 2.87}}, "charge_e": -0.56, "volume_Å³": 13.2, "moment_μB": 0.0, "atoms_near": "Ni -2.30 -0.49 0.41; Ni 0.97 -1.65 -1.49; Ni 2.39 0.27 -0.54; Ni -1.72 1.61 -0.75; Ta -0.95 1.29 1.98; Ta 1.39 -1.80 1.18; Ni -1.57 -0.27 -2.13; Ta 0.88 0.84 -2.38; Ta 1.91 1.28 1.80; Ta 0.64 2.96 -0.15; Ta -1.26 -2.64 -0.97; Ta -1.36 -2.23 2.02"}, "at_the_top": {"neighbours": {"Ni": {"count": 2, "shortest_Å": 2.52, "mean_Å": 2.6}, "Ta": {"count": 7, "shortest_Å": 2.4, "mean_Å": 2.78}}, "charge_e": -0.65, "volume_Å³": 14.3, "moment_μB": 0.0, "atoms_near": "Ta -1.30 2.01 0.11; Ta 1.50 -1.84 -0.36; Ni -2.16 -0.21 -1.29; Ta -1.45 -2.10 0.44; Ta 1.91 1.79 0.34; Ni 1.83 0.71 -1.82; Ta -0.55 -0.25 2.74; Ni 0.68 -1.12 -2.90; Ni 0.59 -2.44 1.96; Ta 2.29 -0.33 2.19; Ta -3.07 -0.23 1.48; Ni 3.41 -0.37 -0.05; Ni -1.90 1.91 -2.38"}, "moving_most_across_the_top": "the guest", "at_the_end": {"neighbours": {"Ni": {"count": 2, "shortest_Å": 2.72, "mean_Å": 2.73}, "Ta": {"count": 8, "shortest_Å": 2.42, "mean_Å": 2.66}}, "charge_e": -1.04, "volume_Å³": 14.7, "moment_μB": 0.0}, "jump_Å": 2.45, "neighbours_left_behind": 7, "other_atoms_that_moved_over_1_Å": [], "band": [[0.0, 0.0], [0.1, 0.07], [0.5, 0.63], [1.0, 1.57], [1.7, 2.29], [2.2, 2.02], [2.4, 1.81], [2.5, 1.63], [2.5, 1.57]], "moved_with_spin": false, "rise_in_the_cell's_pressure_from_start_to_top_GPa": 0.95, "estimated_change_at_a_relaxed_volume_eV": {"barrier": 0.04}}}, {"hop": 3, "cell": 2, "between_sites_of": "Ta", "barrier_eV": {"r²SCAN": 0.32, "PBEsol": 0.29, "RPBE": 0.27}, "end_over_start_eV": {"r²SCAN": -0.15, "PBEsol": -0.14, "RPBE": -0.11}, "substitution_energy_eV": {"r²SCAN": 0.07, "PBEsol": 0.07, "RPBE": 0.1}, "binding_to_the_vacancy_eV": {"r²SCAN": -0.33, "PBEsol": -0.29, "RPBE": -0.22}, "activation_over_the_host's_own_atom_eV": {"r²SCAN": 0.4, "PBEsol": 0.4, "RPBE": 0.24}, "barrier_of_the_host's_own_atom_eV": {"r²SCAN": 0.25, "PBEsol": 0.17, "RPBE": 0.26}, "vacancy's_formation_energy_with_no_guest_eV": {"r²SCAN": 1.51, "PBEsol": 1.63, "RPBE": 1.46}, "log10_of_the_hop's_rate_per_s": {"100 °C": {"r²SCAN": 8.5, "PBEsol": 9.0, "RPBE": 9.2, "spread": 0.7}, "400 °C": {"r²SCAN": 10.7, "PBEsol": 11.0, "RPBE": 11.1, "spread": 0.4}}, "in_r²SCAN": {"with_no_vacancy": {"distance_from_the_site_Å": 0.2, "neighbours": {"Ni": {"count": 4, "shortest_Å": 2.45, "mean_Å": 2.66}, "Ta": {"count": 8, "shortest_Å": 2.55, "mean_Å": 2.88}}, "charge_e": -0.51, "volume_Å³": 13.6, "moment_μB": 0.0}, "at_the_start": {"neighbours": {"Ni": {"count": 3, "shortest_Å": 2.45, "mean_Å": 2.55}, "Ta": {"count": 7, "shortest_Å": 2.68, "mean_Å": 2.9}}, "charge_e": -0.38, "volume_Å³": 14.9, "moment_μB": 0.0, "atoms_near": "Ni -1.33 -2.06 -0.02; Ni -1.95 1.09 -1.20; Ni 1.96 1.79 -0.30; Ta -0.31 2.66 -0.12; Ta 2.70 -0.57 -0.26; Ta -1.51 -0.61 2.30; Ta 1.02 -2.24 1.45; Ta 1.15 0.39 2.60; Ta 0.84 -2.08 -1.92; Ni -2.43 1.51 1.12; Ta -1.92 -1.32 -2.43; Ta -3.52 -0.64 -0.19"}, "at_the_top": {"neighbours": {"Ni": {"count": 3, "shortest_Å": 2.47, "mean_Å": 2.58}, "Ta": {"count": 5, "shortest_Å": 2.65, "mean_Å": 2.87}}, "charge_e": -0.25, "volume_Å³": 15.0, "moment_μB": 0.0}, "moving_most_across_the_top": "the guest", "at_the_end": {"neighbours": {"Ni": {"count": 6, "shortest_Å": 2.5, "mean_Å": 2.63}, "Ta": {"count": 6, "shortest_Å": 2.75, "mean_Å": 2.9}}, "charge_e": -0.23, "volume_Å³": 14.0, "moment_μB": 0.0}, "jump_Å": 2.02, "neighbours_left_behind": 4, "other_atoms_that_moved_over_1_Å": [], "band": [[0.0, 0.0], [0.3, 0.04], [0.7, 0.18], [1.0, 0.26], [1.4, 0.16], [1.7, -0.09], [2.0, -0.22]], "moved_with_spin": false, "rise_in_the_cell's_pressure_from_start_to_top_GPa": -0.06, "estimated_change_at_a_relaxed_volume_eV": {"barrier": -0.01}}}, {"hop": 4, "cell": 3, "between_sites_of": "Ta", "barrier_eV": {"r²SCAN": 0.42, "PBEsol": 0.4, "RPBE": 0.36}, "end_over_start_eV": {"r²SCAN": -0.22, "PBEsol": -0.27, "RPBE": -0.23}, "substitution_energy_eV": {"r²SCAN": 0.22, "PBEsol": 0.17, "RPBE": 0.18}, "binding_to_the_vacancy_eV": {"r²SCAN": -0.38, "PBEsol": -0.41, "RPBE": -0.27}, "activation_over_the_host's_own_atom_eV": {"r²SCAN": 0.65, "PBEsol": 0.7, "RPBE": 0.47}, "barrier_of_the_host's_own_atom_eV": {"r²SCAN": 0.15, "PBEsol": 0.1, "RPBE": 0.17}, "vacancy's_formation_energy_with_no_guest_eV": {"r²SCAN": 2.99, "PBEsol": 3.06, "RPBE": 2.75}, "log10_of_the_hop's_rate_per_s": {"100 °C": {"r²SCAN": 7.2, "PBEsol": 7.5, "RPBE": 8.0, "spread": 0.8}, "400 °C": {"r²SCAN": 10.0, "PBEsol": 10.2, "RPBE": 10.4, "spread": 0.4}}, "in_r²SCAN": {"with_no_vacancy": {"distance_from_the_site_Å": 0.1, "neighbours": {"Ni": {"count": 5, "shortest_Å": 2.39, "mean_Å": 2.63}, "Ta": {"count": 7, "shortest_Å": 2.68, "mean_Å": 2.85}}, "charge_e": -0.38, "volume_Å³": 13.2, "moment_μB": 0.0}, "at_the_start": {"neighbours": {"Ni": {"count": 5, "shortest_Å": 2.41, "mean_Å": 2.6}, "Ta": {"count": 7, "shortest_Å": 2.78, "mean_Å": 2.99}}, "charge_e": -0.21, "volume_Å³": 14.3, "moment_μB": 0.0, "atoms_near": "Ni 1.25 1.56 1.35; Ni -1.40 -0.70 -1.91; Ni 0.11 -2.39 -0.80; Ta 1.84 -1.82 1.02; Ni 0.62 2.59 -0.80; Ta -2.76 -0.30 0.31; Ni 0.22 0.95 -2.62; Ta -1.23 1.97 1.61; Ta -1.78 1.95 -1.35; Ta 0.57 -0.08 3.01; Ta -0.88 -2.48 1.57; Ni -2.12 -0.50 2.59; Ta 0.70 -1.37 -3.04"}, "at_the_top": {"neighbours": {"Ni": {"count": 6, "shortest_Å": 2.45, "mean_Å": 2.63}, "Ta": {"count": 3, "shortest_Å": 2.68, "mean_Å": 2.99}}, "charge_e": 0.0, "volume_Å³": 14.8, "moment_μB": 0.0, "atoms_near": "Ni 0.13 1.54 1.90; Ni -0.85 0.99 -2.12; Ni -0.93 -2.36 -0.17; Ni -0.44 2.60 -0.25; Ta 0.84 -1.91 1.69; Ni -2.40 -0.63 -1.26; Ta -0.36 -1.35 -2.46; Ni 1.43 -2.31 -0.86; Ni 2.12 2.35 0.73; Ni 3.11 -1.29 0.74; Ta 2.43 0.40 2.43; Ta -2.83 1.97 -0.76"}, "moving_most_across_the_top": "the guest", "at_the_end": {"neighbours": {"Ni": {"count": 8, "shortest_Å": 2.56, "mean_Å": 2.73}, "Ta": {"count": 6, "shortest_Å": 2.93, "mean_Å": 3.06}}, "charge_e": -0.07, "volume_Å³": 14.1, "moment_μB": 0.0}, "jump_Å": 2.68, "neighbours_left_behind": 7, "other_atoms_that_moved_over_1_Å": [], "band": [[0.0, 0.0], [0.7, 0.3], [1.2, 0.41], [1.7, 0.29], [2.1, 0.07], [2.4, -0.14], [2.7, -0.21]], "moved_with_spin": false, "rise_in_the_cell's_pressure_from_start_to_top_GPa": -0.06, "estimated_change_at_a_relaxed_volume_eV": {"barrier": 0.0}}}], "run_times": ["r²SCAN relaxations and elastic bands in our DFT code, for a hop into a vacancy, 3 runs (99 atoms): 31 to 48 s each on one H100.", "searches for lower electronic states, and single points in r²SCAN, PBEsol and RPBE, in our DFT code, 14 runs (99 to 100 atoms): 52 to 193 s each on one H200.", "a search for paths on the learned potential PET-MAD-S 1.6, 4 runs (99 atoms): 291 to 715 s each on 4 vCPUs (AMD EPYC, Intel Xeon).", "r²SCAN relaxations and elastic bands in our DFT code, for a hop into a vacancy, 5 runs (99 atoms): 23 to 32 s each on one H200.", "r²SCAN relaxations in our DFT code, of a guest on the host's site, 4 runs (100 atoms): 261 to 353 s each on 8 vCPUs (AMD EPYC).", "r²SCAN relaxation of an element's crystal in our DFT code, 3 runs (1 atoms): 7 to 11 s each on 8 vCPUs (AMD EPYC).", "PBEsol relaxation of an element's crystal in our DFT code, 3 runs (1 atoms): 7 to 8 s each on 8 vCPUs (AMD EPYC).", "RPBE relaxation of an element's crystal in our DFT code, 3 runs (1 atoms): 8 to 9 s each on 8 vCPUs (AMD EPYC).", "searches for lower electronic states, and single points in r²SCAN, PBEsol and RPBE, in our DFT code (100 atoms): 60 s on one H100."]}